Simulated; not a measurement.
{"formula": "Bi2O2Te0.875Se0.125", "space_group": "I4/mmm", "property": "random alloy", "of": {"alloy": "Bi2O2Te1-xSex", "x": 0.125}, "method": {"name": "r²SCAN on a special quasirandom cell of 120 atoms, at 0 K and without the entropy of mixing; the gap is HSE06's without spin–orbit coupling, self-consistent on one k-point, plus what a dense mesh adds in the end members, and with degenerate band edges averaged", "program": "The DFT code, and icet 4.0 for the arrangement", "known_error": "In our tests on 56 compounds of Tl, Pb or Bi, HSE06 without spin–orbit coupling missed the measured gap by 0.5 eV on average, and was usually too wide."}, "notes": ["In our tests two codes' mixing energies differed by up to 1.3 meV per atom, which here would be 0.06 eV in the interaction parameter.", "The cell holds only 3 Se atoms, so it is a rough stand-in for a random alloy, above all for the bowing.", "Our list of phases has no other structure of this formula, so none was compared.", "Coordinates of k are in the reciprocal axes of the conventional cell."], "values": {"band_gap_eV": 0.48, "band_gap_with_spin_orbit_eV": null, "gap_type": "indirect", "valence_top_at": "near k = (0.52, 0, 0)", "conduction_bottom_at": "Γ", "least_direct_gap_at_the_points_calculated_eV": 1.77, "gaps_to_the_conduction_edge_at_other_points_eV": {"zone-boundary point k = (0.5, 0.5, 0)": 0.53}, "bowing_at_this_x_eV": -0.56, "end_members_gaps_in_this_structure_eV": {"Bi2O2Te": 0.3, "Bi2O2Se": 1.09}, "mixing_energy_meV_per_atom": 2.0, "interaction_parameter_eV_per_shared_site": 0.093, "formation_energy_eV_per_atom": -0.963, "density_g_per_cm3": 9.37, "volume_Å3_per_atom": 20.25, "volume_above_vegards_law_percent": 0.6}, "structure": {"cell": {"a": 3.979, "c": 12.789}, "sites": [["Bi", "4e", 0, 0, 0.3463], ["O", "4d", 0, 0.5, 0.25], [{"Te": 0.875, "Se": 0.125}, "2a", 0, 0, 0]], "relaxed_in": "r²SCAN", "starting_structure": "one between the relaxed Bi2O2Te and Bi2O2Se, both begun in the structure of Bi2O2Te, which is a calculated one from the Materials Project"}, "ground_state": {"method": "r²SCAN", "program": "dft", "energy_above_hull_meV_per_atom": 2}, "notes_on_the_results": {"notes": ["The gap with spin–orbit coupling has no value, since an end member's gap in r²SCAN is too narrow for the coupling's change to be told. Taken as it stands, the coupling's change of −0.24 eV would give 0.24 eV.", "The structure is the supercell's average, in Bi2O2Te's symmetry, and the atoms lie up to 0.34 Å from its sites. A learned potential took the relaxation's first steps, and DFT finished it.", "The formation energy is relative to rhombohedral Bi, O₂ molecules, trigonal Se and trigonal Te."]}, "run_times": {"this_property": ["r²SCAN single point, 7 runs (5 atoms): from 3 s (147 k-points) to 9 s (192 k-points) on 4 vCPUs (AMD EPYC), summing to 42 s.", "r²SCAN relaxation, 4 runs (5 atoms): from 7 s (200 k-points, 5 steps) to 9 s (400 k-points, 3 steps) on 4 vCPUs (AMD EPYC), summing to 32 s.", "r²SCAN relaxation (120 atoms, 2×2×2 k-mesh, 7 steps): 4.5 min on 16 vCPUs (AMD EPYC).", "r²SCAN single point with band energies, 6 runs (5 atoms): from 5 s (24 k-points, bands at 6 k-points) to 9 s (243 k-points, bands at 129 k-points) on 4 vCPUs (AMD EPYC), summing to 40 s.", "r²SCAN single point with band energies (120 atoms, 1 k-point, bands at 11 k-points): 95 s on 16 vCPUs (AMD EPYC).", "r²SCAN+SOC single point with band energies, 3 runs (5 atoms): from 8 s (147 k-points, bands at 9 k-points) to 10 s (24 k-points, bands at 6 k-points) on 4 vCPUs (AMD EPYC), summing to 27 s.", "The learned potential PET-MAD, first guess at the structure, which DFT may not use (5 atoms): 16 s on 4 vCPUs (AMD EPYC).", "The learned potential PET-MAD, relaxations of the shaken end members, with the choice of their supercell (120 atoms): 65 s on 4 vCPUs (AMD EPYC).", "HSE06 single point with band energies, 4 runs (5 atoms, bands at 6 k-points): from 16 s (24 k-points) to 20 s (147 k-points) on 16 vCPUs (AMD EPYC), summing to 70 s.", "icet and the learned potential PET-MAD, search for a special quasirandom structure, and its relaxation to start DFT from (120 atoms): 97 s on 4 vCPUs (AMD EPYC).", "HSE06 single point with unfolded bands (120 atoms, 1 k-point, bands at 4 k-points): 75 min on 32 vCPUs (AMD EPYC).", "Together these used 42 vCPU-hours.", "Of these, the runs added for a random alloy's supercell (methods run: r²SCAN, a learned potential, HSE06, r²SCAN+SOC) used 42 vCPU-hours.", "A calculation may also rest on runs that weren't added for it.", "Its runs, timed or not, include those on its pure end members."]}}